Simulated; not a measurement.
{"series": "Core levels after a step on Si₀.₅Ge₀.₅(100)-(2×1), with one H on each dimer atom: HfL₄ binds at Si–H and loses L as HL", "what_changes": "the ligand L", "about": "These values are gathered from the members' own records, and the series may have further members that aren't given here. A pair of members is compared in the methods that have both. The methods disagree on it if two put it in opposite orders, each by more than any stated margin, and it's otherwise too close to tell if one is within that margin. Signs are counted likewise. A percentage is null where the mean size is within the margin. Agreement between methods doesn't show that they're right.", "quantities": [{"quantity": "Hf 4f7/2 binding energy from the clean face's vacuum level, in eV", "methods_and_checks": ["Plane-wave PAW DFT in VASP 6.6.1, as the difference of total energies with and without a core hole, corrected on a surface for the hole's periodic images. Each functional takes the same structure, which r²SCAN+rVV10 in our DFT code relaxed, mostly from a learned potential's proposal. Each element's binding energies are tied to one measured line, so the functionals' agreement on their size shows little, and it's their changes between members that test them. The runs have a frozen core, and on our test molecules r²SCAN's 2p shifts of Al, Si, P and S were on average 6 to 7% larger than all-electron PySCF's, by up to 0.6 eV, and some metals' were off by as large a share or more. A small shift whose initial- and final-state parts nearly cancel can be off by a larger one. A member with unlike atoms of an element gives the sort that its note names. Unless the quantity names an element, that atom can be of another element from one member to the next, as the one that binds comes first. Outside metals each face has its own zero, its vacuum level, so a change of binding energy between faces includes that of their potentials, and spectra wouldn't show it as it stands. Members can differ in their site and coverage, and their own records have the known errors."], "members": [{"member": "Cl", "note": "4f7/2 of Hf in Cl3Hf, bonded to 3 Cl, and to Si of the surface; its own record has a doubt; its sort is unchecked against measurements. Its energy was slow to settle, probably as electrons drifted into a level that the hole pulls down, so every functional's value may include some or all of that transfer.", "r²SCAN": 21.48, "HSE06": 21.52, "PBEsol": 21.15}, {"member": "NEtMe", "note": "4f7/2 of Hf in C9H24HfN3, bonded to 3 N, and to Si of the surface; its sort is unchecked against measurements", "r²SCAN": 20.01, "HSE06": 19.96, "PBEsol": 19.75}, {"member": "NMe₂", "note": "4f7/2 of Hf in C6H18HfN3, bonded to 3 N, and to Si of the surface; its sort is unchecked against measurements", "r²SCAN": 20.02, "HSE06": 19.96, "PBEsol": 19.75}], "agreement": {"margin": 0.1, "all methods": {"on_each_member's_sign": {"agree": 3, "disagree": 0}, "on_each_pair's_order": {"agree": 2, "disagree": 0, "too_close_to_tell": 1}}, "HSE06 against r²SCAN": {"on_each_member's_sign": {"agree": 3, "disagree": 0}, "on_each_pair's_order": {"agree": 2, "disagree": 0, "too_close_to_tell": 1}, "mean_difference": -0.0233, "mean_absolute_difference_as_percent_of_the_mean_size": 0.2, "mean_absolute_difference_in_changes_between_members_as_percent_of_their_mean_size": 6.8}, "PBEsol against r²SCAN": {"on_each_member's_sign": {"agree": 3, "disagree": 0}, "on_each_pair's_order": {"agree": 2, "disagree": 0, "too_close_to_tell": 1}, "mean_difference": -0.287, "mean_absolute_difference_as_percent_of_the_mean_size": 1.4, "mean_absolute_difference_in_changes_between_members_as_percent_of_their_mean_size": 4.8}}}, {"quantity": "shift from the substrate's own line, of a surface atom that the species has changed, in eV", "methods_and_checks": ["Plane-wave PAW DFT in VASP 6.6.1, as the difference of total energies with and without a core hole, corrected on a surface for the hole's periodic images. Each functional takes the same structure, which r²SCAN+rVV10 in our DFT code relaxed, mostly from a learned potential's proposal. Each element's binding energies are tied to one measured line, so the functionals' agreement on their size shows little, and it's their changes between members that test them. The runs have a frozen core, and on our test molecules r²SCAN's 2p shifts of Al, Si, P and S were on average 6 to 7% larger than all-electron PySCF's, by up to 0.6 eV, and some metals' were off by as large a share or more. A small shift whose initial- and final-state parts nearly cancel can be off by a larger one. A member with unlike atoms of an element gives the sort that its note names. Unless the quantity names an element, that atom can be of another element from one member to the next, as the one that binds comes first. Outside metals each face has its own zero, its vacuum level, so a change of binding energy between faces includes that of their potentials, and spectra wouldn't show it as it stands. Members can differ in their site and coverage, and their own records have the known errors."], "members": [{"member": "Cl", "note": "2p3/2 of surface Si bonded to 3 Ge, and to Hf of the species; its sort is unchecked against measurements", "r²SCAN": -0.3, "HSE06": -0.26, "PBEsol": -0.27}, {"member": "NEtMe", "note": "2p3/2 of surface Si bonded to 3 Ge, and to Hf of the species; its sort is unchecked against measurements", "r²SCAN": -0.39, "HSE06": -0.35, "PBEsol": -0.34}, {"member": "NMe₂", "note": "2p3/2 of surface Si bonded to Si and 2 Ge, and to Hf of the species; its sort is unchecked against measurements", "r²SCAN": -0.43, "HSE06": -0.38, "PBEsol": -0.38}], "agreement": {"margin": 0.1, "all methods": {"on_each_member's_sign": {"agree": 3, "disagree": 0}, "on_each_pair's_order": {"agree": 1, "disagree": 0, "too_close_to_tell": 2}}, "HSE06 against r²SCAN": {"on_each_member's_sign": {"agree": 3, "disagree": 0}, "on_each_pair's_order": {"agree": 1, "disagree": 0, "too_close_to_tell": 2}, "mean_difference": 0.0433, "mean_absolute_difference_as_percent_of_the_mean_size": 11.6, "mean_absolute_difference_in_changes_between_members_as_percent_of_their_mean_size": null}, "PBEsol against r²SCAN": {"on_each_member's_sign": {"agree": 3, "disagree": 0}, "on_each_pair's_order": {"agree": 1, "disagree": 0, "too_close_to_tell": 2}, "mean_difference": 0.0433, "mean_absolute_difference_as_percent_of_the_mean_size": 11.6, "mean_absolute_difference_in_changes_between_members_as_percent_of_their_mean_size": null}}}, {"quantity": "N 1s binding energy from the clean face's vacuum level, in eV", "methods_and_checks": ["Plane-wave PAW DFT in VASP 6.6.1, as the difference of total energies with and without a core hole, corrected on a surface for the hole's periodic images. Each functional takes the same structure, which r²SCAN+rVV10 in our DFT code relaxed, mostly from a learned potential's proposal. Each element's binding energies are tied to one measured line, so the functionals' agreement on their size shows little, and it's their changes between members that test them. The runs have a frozen core, and on our test molecules r²SCAN's 2p shifts of Al, Si, P and S were on average 6 to 7% larger than all-electron PySCF's, by up to 0.6 eV, and some metals' were off by as large a share or more. A small shift whose initial- and final-state parts nearly cancel can be off by a larger one. A member with unlike atoms of an element gives the sort that its note names. Unless the quantity names an element, that atom can be of another element from one member to the next, as the one that binds comes first. Outside metals each face has its own zero, its vacuum level, so a change of binding energy between faces includes that of their potentials, and spectra wouldn't show it as it stands. Members can differ in their site and coverage, and their own records have the known errors."], "members": [{"member": "NEtMe", "note": "1s of N in C9H24HfN3, bonded to 2 C and Hf; its sort is unchecked against measurements", "r²SCAN": 402.7, "HSE06": 402.71, "PBEsol": 402.87}, {"member": "NMe₂", "note": "1s of N in C6H18HfN3, bonded to 2 C and Hf; its sort is unchecked against measurements", "r²SCAN": 402.84, "HSE06": 402.86, "PBEsol": 402.99}], "agreement": {"margin": 0.1, "all methods": {"on_each_member's_sign": {"agree": 2, "disagree": 0}, "on_each_pair's_order": {"agree": 1, "disagree": 0}}, "HSE06 against r²SCAN": {"on_each_member's_sign": {"agree": 2, "disagree": 0}, "on_each_pair's_order": {"agree": 1, "disagree": 0}, "mean_difference": 0.015, "mean_absolute_difference_as_percent_of_the_mean_size": 0.0, "mean_absolute_difference_in_changes_between_members_as_percent_of_their_mean_size": 7.1}, "PBEsol against r²SCAN": {"on_each_member's_sign": {"agree": 2, "disagree": 0}, "on_each_pair's_order": {"agree": 1, "disagree": 0}, "mean_difference": 0.16, "mean_absolute_difference_as_percent_of_the_mean_size": 0.0, "mean_absolute_difference_in_changes_between_members_as_percent_of_their_mean_size": 14.3}}}, {"quantity": "C 1s binding energy from the clean face's vacuum level, in eV", "methods_and_checks": ["Plane-wave PAW DFT in VASP 6.6.1, as the difference of total energies with and without a core hole, corrected on a surface for the hole's periodic images. Each functional takes the same structure, which r²SCAN+rVV10 in our DFT code relaxed, mostly from a learned potential's proposal. Each element's binding energies are tied to one measured line, so the functionals' agreement on their size shows little, and it's their changes between members that test them. The runs have a frozen core, and on our test molecules r²SCAN's 2p shifts of Al, Si, P and S were on average 6 to 7% larger than all-electron PySCF's, by up to 0.6 eV, and some metals' were off by as large a share or more. A small shift whose initial- and final-state parts nearly cancel can be off by a larger one. A member with unlike atoms of an element gives the sort that its note names. Unless the quantity names an element, that atom can be of another element from one member to the next, as the one that binds comes first. Outside metals each face has its own zero, its vacuum level, so a change of binding energy between faces includes that of their potentials, and spectra wouldn't show it as it stands. Members can differ in their site and coverage, and their own records have the known errors."], "members": [{"member": "NEtMe", "note": "1s of C in C9H24HfN3, bonded to 3 H and N; its sort is unchecked against measurements", "r²SCAN": 290.29, "HSE06": 290.3, "PBEsol": 290.22}, {"member": "NMe₂", "note": "1s of C in C6H18HfN3, bonded to 3 H and N; its sort is unchecked against measurements", "r²SCAN": 290.81, "HSE06": 290.81, "PBEsol": 290.76}], "agreement": {"margin": 0.1, "all methods": {"on_each_member's_sign": {"agree": 2, "disagree": 0}, "on_each_pair's_order": {"agree": 1, "disagree": 0}}, "HSE06 against r²SCAN": {"on_each_member's_sign": {"agree": 2, "disagree": 0}, "on_each_pair's_order": {"agree": 1, "disagree": 0}, "mean_difference": 0.005, "mean_absolute_difference_as_percent_of_the_mean_size": 0.0, "mean_absolute_difference_in_changes_between_members_as_percent_of_their_mean_size": 1.9}, "PBEsol against r²SCAN": {"on_each_member's_sign": {"agree": 2, "disagree": 0}, "on_each_pair's_order": {"agree": 1, "disagree": 0}, "mean_difference": -0.06, "mean_absolute_difference_as_percent_of_the_mean_size": 0.0, "mean_absolute_difference_in_changes_between_members_as_percent_of_their_mean_size": 3.8}}}]}